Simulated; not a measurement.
{"formula": "BaAgInTe3", "space_group": "P2_1/m", "property": "relaxed structure and formation energy", "method": {"name": "r²SCAN+rVV10", "program": "dft", "known_error": "On compounds with a large volume per atom in our tests, it missed measured formation enthalpies by 0.06 eV per atom and volumes by 1.7% on average. Its competing phases and elements may have used any of our builds. Put on one zero, their energies agreed within 0.13 meV per atom in nine of ten, but about one magnetic run in fifty ended in another state."}, "notes": ["A learned potential took the relaxation's first steps, and DFT finished it. No distortion of lower symmetry was looked for, except any that an order of spins or orbitals brings, so the crystal may be unstable against one.", "The values with spin–orbit coupling rest on a further run, with no atom moved. All the others leave it out.", "The hull is built from a list of measured and predicted phases of these elements, in the same method. Most of those were relaxed by a learned potential and then loosely by DFT, which in a few left the potential's cell as it was.", "In our tests the cohesive energies of 22 transition metals missed by 0.4 eV per atom on average, and a compound carries its elements' errors in proportion.", "A label such as Te1 counts that element's sites, in the structure's order.", "The formation energy is relative to fcc Ag, bcc Ba, fcc In and trigonal Te.", "Our list of phases has no other structure of this formula, so none was compared.", "r²SCAN+rVV10 puts Cu's and Ag's filled d levels too high, so such a compound's gap is typically 0.6 to 1.1 eV too narrow, and can close.", "With spin–orbit coupling a gap in r²SCAN+rVV10 is usually too narrow, so it needn't be nearer the real one than the gap without."], "caution": "Some of these results are doubtful; see the notes after them.", "values": {"formation_energy_eV_per_atom": -0.887, "energy_above_hull_meV_per_atom": 56, "cohesive_energy_eV_per_atom": 3.48, "band_gap_eV": 0.66, "gap_is_direct": true, "least_direct_gap_eV": 0.66, "density_g_per_cm3": 5.84, "volume_Å3_per_atom": 35.21, "magnetic_order": "none", "formation_energy_with_spin_orbit_eV_per_atom": -0.882, "band_gap_with_spin_orbit_eV": 0.55, "least_direct_gap_with_spin_orbit_eV": 0.55, "dimensions_of_bonding": 3, "is_polar": false, "nearest_neighbours_Å": {"In–Te": 2.75, "Ag–Te": 2.84, "Ba–Te": 3.41}, "neighbours": {"Ag": "4 Te (2 at 2.84, 1 at 2.89 and 1 at 2.94 Å) and 2 Ag at 2.89 Å [AgTe₄, with angles of 99, 102, 109 and 120°]", "Ba": "8 Te at 3.41 to 3.93 Å and 1 Ag at 3.77 Å", "In": "4 Te (1 at 2.75, 1 at 2.78 and 2 at 2.87 Å) [InTe₄ tetrahedron, angles 107 to 114°]", "Te1": "1 In at 2.75 Å, 1 Ag at 2.89 Å (In–Te–Ag 78°) and 3 Ba (2 at 3.41 and 1 at 3.93 Å)", "Te2": "2 In at 2.87 Å (107° apart) and 3 Ba (2 at 3.63 and 1 at 3.75 Å)", "Te3": "1 In at 2.78 Å, 3 Ag (2 at 2.84 and 1 at 2.94 Å) and 2 Ba at 3.57 Å"}, "shortest_distances_of_other_pairs_Å": {"Ag–In": 3.54}, "lowest_mixture_of_other_formulas": [{"formula": "Ba3Ag3InTe6", "space_group": "Cmc2_1", "share_of_atoms": 0.542, "formation_energy_eV_per_atom": -1.124, "structure_is_from": "OQMD"}, {"formula": "BaIn2Te4", "space_group": "Cccm", "share_of_atoms": 0.292, "formation_energy_eV_per_atom": -0.959, "structure_is_from": "the Materials Project"}, {"formula": "AgInTe2", "space_group": "I-42d", "share_of_atoms": 0.167, "formation_energy_eV_per_atom": -0.325, "structure_is_from": "the Materials Project"}], "energy_above_that_mixture_meV_per_atom": 56}, "structure": {"cell": {"a": 8.819, "b": 4.626, "c": 10.461, "beta": 98.12}, "sites": [["Ag", "2e", 0.086, 0.25, 0.4691], ["Ba", "2e", 0.3681, 0.25, 0.2303], ["In", "2e", 0.2154, 0.25, 0.805], ["Te", "2e", 0.3929, 0.25, 0.6085], ["Te", "2e", 0.697, 0.25, 0.0396], ["Te", "2e", 0.9113, 0.25, 0.6885]], "relaxed_in": "r²SCAN+rVV10", "before_relaxation": {"source": "a calculated one from the Alexandria database", "space_group": "P2_1/m", "cell": {"a": 8.982, "b": 4.701, "c": 10.576, "beta": 98.51}, "sites": [["Ag", "2e", 0.0903, 0.25, 0.4696], ["Ba", "2e", 0.3655, 0.25, 0.2331], ["In", "2e", 0.2199, 0.25, 0.8058], ["Te", "2e", 0.3955, 0.25, 0.6085], ["Te", "2e", 0.6827, 0.25, 0.041], ["Te", "2e", 0.9158, 0.25, 0.688]]}}, "notes_on_the_results": {"notes": ["With a gap as narrow as this crystal's, r²SCAN+rVV10 can put the wrong valley lowest, as it does in Ge.", "Through its 4 Te, Ag shares a face with 1 Ba, edges with 2 Ag and 1 In, and corners with 2 Ag (Ag–Te–Ag 109°), 6 Ba and 2 In. Through its 8 Te, Ba shares faces with 1 Ag and 2 Ba, edges with 4 Ba and 3 In, and corners with 6 Ag and 5 In. Through its 4 Te, In shares edges with 1 Ag and 3 Ba, and corners with 2 Ag, 5 Ba and 2 In (In–Te–In 107°).", "No moments survive from a start with parallel spins.", "The band gap is direct, at Γ."]}, "run_times": {"relaxation_and_ground_state": ["The learned potential PET-MAD, first guess at the structure, which DFT may not use (12 atoms): 12 s on 4 vCPUs (AMD EPYC).", "r²SCAN+rVV10 single point, 2 runs (12 atoms): 16 s (36 k-points) and 27 s (24 k-points, spin-polarised) on 4 vCPUs (AMD EPYC).", "r²SCAN+rVV10 single point (12 atoms, 128 k-points): 15 s on 16 vCPUs (AMD EPYC).", "r²SCAN+rVV10 relaxation, 2 runs (12 atoms): 24 s (96 k-points, 2 steps) and 29 s (48 k-points, 10 steps) on 16 vCPUs (AMD EPYC).", "r²SCAN+rVV10 single point with band energies (12 atoms, 60 k-points, bands at 116 k-points): 26 s on 16 vCPUs (AMD EPYC).", "r²SCAN+rVV10 single point with band energies (12 atoms, 60 k-points, bands at 5 k-points): 22 s on 4 vCPUs (AMD EPYC).", "r²SCAN+rVV10+SOC single point with band energies, 2 runs (12 atoms, 36 k-points): 27 s (with a search for the band edges over many further k-points) and 33 s (bands at 13 k-points) on 16 vCPUs (AMD EPYC).", "Together these used 46 vCPU-minutes."]}}